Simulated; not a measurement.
{"film": "amorphous In–Ga–Zn oxide (In:Ga:Zn = 1:4:1)", "defect": "an added water molecule", "series": "Water molecules in amorphous In–Ga–Zn oxide (In:Ga:Zn = 1:4:1), from site to site", "method": "Plane-wave PAW DFT in our DFT code, at the one k-point (¼, ¼, ¼) and at the film's own fixed lattice. r²SCAN found the structures, with the middle of a smooth cutoff at 330 eV in the searches and then at 540 eV. HSE06, DD-PBE0 and HISS are single points at those structures, at 510 eV. DD-PBE0 has 1/ε∞ = 0.294 of exact exchange, by the film's calculated ε∞, and HISS is a double range-separated hybrid. An even number of electrons was relaxed without spin, and then tested for a lower magnetic state in r²SCAN, but not in the hybrids. \"HSE06, relaxed\" is no single point, but has each structure converged again in HSE06. At each charge DFT relaxed starting structures about the site. Where a first round of those gave a form of the wanted sort, with an even number of electrons, a learned potential proposed more. The lowest form of that sort was taken, which needn't be the lowest in the cell. Where hops were searched, it then settled, step by step, into any lower minimum that it reaches with its charge kept, either over less than 0.2 eV or, if that minimum is no hop away, by a way no higher than its lowest hop. The film wasn't annealed about it. Only the neutral molecule was searched, whole or split into two hydroxyls. For those, each H in turn was also tried on every O within 6 Å of the chosen one, so they needn't be neighbours. The first starts lay within about 3.5 Å of the chosen O, and were followed wherever they relaxed to. No dispersion correction was added, which would lower a molecule's energy in the film. Its turning and rattling are treated as harmonic vibrations, which is crude in a wide void. A formation energy counts from the free molecule at rest. The edges are from a 2×2×2 mesh through Γ. Electrons that spread over more than a quarter of the atoms are the band's, and give no value. Atoms' charges and spins, lengths and harmonic wavenumbers are r²SCAN's, the last with all but the defect's own atoms held. A free energy adds the ideal gases, those atoms' modes and an O₂'s spin states, less the chosen O's three modes for each O of the film that those atoms include or replace, and no other change in the film's vibrations or edges. To see whether the glass itself had relaxed, each of r²SCAN's forms was undone and relaxed, which can miss a gain. A form one hop away wasn't, and may include one. It's the end of a hop that was recorded, and others may end lower. In, Ga and Zn count as bonded to O, F or N within 2.65, 2.35 and 2.5 Å, and to Cl within 0.35 more. Two anions are bonded within 2.1 Å, or 2.3 with Cl. A metal's count of O leaves out an added O₂. Its bond to O is broken or made if it passes that length by 0.15 Å on both sides. Coordinates are in Å from the middle of the defect's anions, or from the O that has most of a lone hole, as are a form's distances to the chosen site and to other forms. The film's change leaves out any atom that is added or taken out, with its bonds.", "film's_making": "The film is modelled by 8 cubic, periodic and stoichiometric cells of 174 atoms, with no surface and no hydrogen of their own. A learned potential cooled each from a melt, at 10 K/ps from 1,900 to 700 K, at no pressure. r²SCAN relaxed the cells to zero pressure, though a cube keeps a shear stress of about 1 GPa, and aged them: it put a vacancy (neutral, and +2) or a proton at each O, or a hydride beside each metal atom, relaxed, undid that and relaxed again, and kept any form that was over 0.04 eV lower with no O–O or metal–metal bond. A wider search can still find lower ones. A sputtered or ALD film isn't made so, and its structure may differ.", "known_errors": "At 30 sites of ten such defects in three compositions, r²SCAN's search was repeated with up to twice the starts and other random shakes. Of their 55 forms, 51 kept their energy within 0.05 eV. The other four differed by 0.3 to 0.5 eV (20 to 35% of r²SCAN's mean gap), two each way, so a search can miss a lower form. In cells four times as large, relaxed again in r²SCAN at the lower cutoff and with no new search, 55 formation energies moved by 0.13 eV, and 39 levels by 0.12 (root mean squares; both about 9% of that gap). Those of charged added O, of two holes and of two trapped electrons moved by up to 0.5. At the same structures, 16 r²SCAN levels differed in VASP by 0.04 eV, and 47 formation energies by 0.08 (root mean squares; 3 and 6% of that gap).", "lab_check": "No energy or level of this defect in an amorphous film was compared with a measurement, so those and their trends with composition are unchecked. In crystals, the enthalpies of making Zn(OH)₂, GaOOH and In(OH)₃ from their metals' oxides and water vapour were compared with measured ones, at 298 K and with r²SCAN's harmonic modes. HSE06's were 20% off (0.14 eV for each H₂O; a root mean square), within our bar of 0.2 eV, DD-PBE0's 19%, HISS's 18% and r²SCAN's 6%. HSE06's changes between metals were off by 97% of the measured changes (0.2 eV), which misses our bar of 50%, mostly as it binds GaOOH's water too weakly. The other hybrids' were about as far off, and r²SCAN's by 25%.", "cell": {"atoms": "In12 Ga48 Zn12 O102", "side_Å": 12.89, "film's_density_g/cm³": 5.53}, "site": "cell 7, site 104, an O that was chosen beside its cell's widest void", "cell's_gap_eV": {"r²SCAN": 1.79, "HSE06": 2.99, "DD-PBE0": 4.14, "HISS": 3.94, "HSE06, relaxed": 3.04}, "charges": [{"charge": "0", "starting_structures": "183", "it_is": "a whole molecule", "its_anions": [{"atom": "O", "its_metals_(and_how_many_O_each_has)": "In at 2.31 Å (6 O)", "Bader_charge_e": -1.28}], "hydrogen": [{"nearest_O_Å": 1.011, "next_O_Å": 1.49, "between_those_O_Å": 2.49, "nearest_O's_metals": "In at 2.31 Å (6 O)", "other_H_Å": 1.58, "Bader_charge_e": 0.65}, {"nearest_O_Å": 0.973, "next_O_Å": 2.08, "between_those_O_Å": 2.93, "nearest_O's_metals": "In at 2.31 Å (6 O)", "other_H_Å": 1.58, "Bader_charge_e": 0.61}], "from_the_chosen_site_Å": 4.31, "film's_change": {"furthest_move": "O by 1.21 Å", "move_over_0.5_Å": "2 O", "bonds_broken": "1 In–O", "bonds_made": "2 Ga–O"}, "its_own_atoms'_wavenumbers_cm⁻¹": [3599, 2785, 1650, 1049, 739, 645, 408, 268, 176], "formation_energy_eV": {"r²SCAN": -0.36, "HSE06": -0.01, "DD-PBE0": -0.04, "HISS": -0.05, "HSE06, relaxed": -0.02}, "to_add_for_a_free_energy_eV": {"against": "0.01 bar of H₂O", "100 °C": 0.85}, "lowest_form_of_the_other_sort": {"it_is": "two hydroxyls", "its_anions": [{"atom": "O", "its_metals_(and_how_many_O_each_has)": "Ga at 2.12 Å (5 O), In at 2.14 Å (5 O), Zn at 2.27 Å (5 O)", "Bader_charge_e": -1.27}, {"atom": "O", "its_metals_(and_how_many_O_each_has)": "Ga at 1.86 Å (5 O), Ga at 2.26 Å (5 O)", "Bader_charge_e": -1.3}], "hydrogen": [{"nearest_O_Å": 0.982, "next_O_Å": 1.75, "between_those_O_Å": 2.7, "nearest_O's_metals": "Ga at 1.86 Å (5 O), Ga at 2.26 Å (5 O)", "other_H_Å": 3.764, "Bader_charge_e": 0.62}, {"nearest_O_Å": 0.975, "next_O_Å": 1.94, "between_those_O_Å": 2.88, "nearest_O's_metals": "Ga at 2.12 Å (5 O), In at 2.14 Å (5 O), Zn at 2.27 Å (5 O)", "other_H_Å": 3.764, "Bader_charge_e": 0.59}], "from_the_chosen_site_Å": 4.2, "film's_change": {"furthest_move": "O by 1.10 Å", "move_over_0.5_Å": "2 O and 1 Zn", "bonds_broken": "1 In–O", "bonds_made": "1 Zn–O"}, "atoms_within_3.5_Å_xyz": "Ga -0.74 -1.09 -0.48; O -0.60 0.07 1.28; O 0.60 -0.07 -1.28; H 0.26 0.84 -1.37; H -1.24 -0.39 1.86; In -1.15 2.11 0.92; O -0.48 2.39 -1.00; O -0.24 -2.60 0.62; Zn 1.39 0.67 2.20; O 2.56 -0.08 0.84; O -2.61 -0.68 -0.48; O 0.92 2.49 1.35; Ga 2.83 0.18 -0.99; O -0.65 -2.29 -1.95; O 2.28 1.88 -1.60; Ga 1.22 3.19 -0.61", "its_own_atoms'_wavenumbers_cm⁻¹": [3529, 3368, 1118, 1000, 837, 802, 559, 447, 344, 286, 272, 222], "formation_energy_eV": {"r²SCAN": -0.3, "HSE06": 0.06, "DD-PBE0": 0.05, "HISS": 0.09, "HSE06, relaxed": 0.05}, "to_add_for_a_free_energy_eV": {"against": "0.01 bar of H₂O", "100 °C": 0.85}}}], "two_hydroxyls_over_the_whole_molecule_eV": {"r²SCAN": 0.06, "HSE06": 0.07, "DD-PBE0": 0.09, "HISS": 0.14, "HSE06, relaxed": 0.07}, "note_on_the_runs": "A run of rough relaxations has up to four, with the time of all and the steps of the longest.", "run_times": ["rough r²SCAN relaxations of a search, in our DFT code, 49 runs (174 to 177 atoms): 127 to 4,397 s each on 4 vCPUs (AMD EPYC, Intel Xeon).", "relaxations with a learned potential, and not DFT (177 atoms): 5 s on one shared H100.", "r²SCAN relaxation and single point, in our DFT code, 3 runs (174 to 177 atoms): 219 to 244 s each on 8 vCPUs (AMD EPYC, Intel Xeon).", "single points in HSE06, DD-PBE0, HISS, with the search for lower states, in our DFT code, 2 runs (177 atoms): 40 to 41 s each on one H100.", "HSE06 relaxation and single point, in our DFT code, 2 runs (177 atoms): 23 to 24 s each on one H100.", "r²SCAN force constants by finite differences, in our DFT code, 3 runs (174 to 177 atoms): 360 to 933 s each on 8 vCPUs (AMD EPYC, Intel Xeon).", "the molecule H₂O in each method, with its modes, in our DFT code (3 atoms): 141 s on 8 vCPUs (AMD EPYC).", "rough r²SCAN relaxations of a search, in our DFT code (174 atoms): 8 s on one H200.", "r²SCAN relaxation and single point, in our DFT code (174 atoms): 13 s on one H200.", "single points in HSE06, DD-PBE0, HISS, with the search for lower states, in our DFT code (174 atoms): 37 s on one H200.", "HSE06 relaxation and single point, in our DFT code (174 atoms): 23 s on one H200.", "single points in r²SCAN, HSE06, DD-PBE0, HISS, with the search for lower states, in our DFT code (174 atoms): 114 s on one H200.", "single points in HSE06, with the search for lower states, in our DFT code (174 atoms): 35 s on one H200."]}